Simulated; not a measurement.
{"material": "amorphous Hf₄₇Si₂₄La₁₇Y₁₂ oxynitride with 12% N", "family": "amorphous high-κ oxides", "design": {"base": "Hf", "second": "La", "second_percent": 17, "third": "Si", "third_percent": 24, "fourth": "Y", "fourth_percent": 12, "nitrogen": 12}, "nominal_atomic_percent": {"Hf": 17.09, "La": 6.18, "N": 7.64, "O": 56.0, "Si": 8.73, "Y": 4.36}, "method": "One cell of this glass, which learned potentials quenched from the melt and DFT then relaxed. One cell's values scatter about the glass's. Springs kept the hot anions from pairing. So fast a quench leaves more disorder than a real glass has, and the composition may really crystallise or unmix. VASP then calculated the cells in r²SCAN+rVV10 at one k-point, without spin. A cell counts as relaxed if no force is over 0.15 eV/Å. A learned potential proposes how the ions follow a strain or a field, and directions in which it slides are pinned. That can leave one cell's modulus a fifth too high. The moduli are Voigt's averages, an upper bound. Neighbours are counted within 1.32 times the cation's usual distance to its three nearest anions, and their means are over the cations. The mean bond length averages each kind of bond's median. The formation energy is from the elements' crystals and molecules, whose runs had their own cutoff and k-meshes, with no correction. The electrons' responses are plain r²SCAN's. The spectrum is of independent electrons on a finer mesh, with the empty bands raised by HSE06's shift. Tauc's line is fitted where α is 30,000 to 200,000 per cm, and no gap is given where it ends well below the cells' lowest transitions. The index is at 633 nm, from ε∞ in a finite field, with that spectrum's dispersion.", "check_against_measurements": {"summary": "Against measurements on dense films and bulk glasses of oxides and oxynitrides, this method's mean error, and its root-mean-square error in a change, were: density 1% low and 5% (45 cases); Young's modulus 18% low and 21% (29 cases); index 1% high and 3% (34 cases); dielectric constant κ 3% low and 37% (76 cases); Tauc gap 13% low and 23% (31 cases, and 1 with no value). Over amorphous materials of all sorts, they were 1% high and 2% for 50 bond lengths, and 1% high and 13% for 53 coordination numbers. No formation energy or thermal conductivity was compared.", "properties": {"density": {"bar": "met", "least_change_taken_as_resolved": "12%"}, "Young's modulus": {"bar": "missed, with an error in a change of 21% (23% among films), against a bar of 11% and 64% for predicting no change", "least_change_taken_as_resolved": "26%"}, "refractive index": {"bar": "missed, with an error in a change of 4.1% among films, against a bar of 3.5% and 19% for predicting no change", "least_change_taken_as_resolved": "7%"}, "dielectric constant κ": {"bar": "missed, with an error in a change of 37% (45% among films), against a bar of 15% and 90% for predicting no change", "least_change_taken_as_resolved": "57%"}, "Tauc gap": {"bar": "missed, with an error in a change of 23%, against a bar of 9% and 39% for predicting no change", "least_change_taken_as_resolved": "26%"}, "mean bond length": {"bar": "missed, with an error in a change of 2.7% among films, against a bar of 2% and 22% for predicting no change", "least_change_taken_as_resolved": "4%"}, "mean coordination number": {"bar": "missed, with an error in a change of 13% (15% among films), against a bar of 10% and 69% for predicting no change", "least_change_taken_as_resolved": "17%"}}}, "atoms_in_the_cell": {"Hf": 17, "La": 6, "N": 8, "O": 55, "Si": 9, "Y": 4}, "density_g_per_cm3": 6.963, "youngs_modulus_gpa": 106.395, "mean_coordination": 5.833, "mean_bond_length_angstrom": 2.145, "formation_energy_ev_per_atom": -3.313, "static_dielectric_constant": 16.1, "refractive_index": 2.033, "tauc_gap_ev": 4.593, "bulk_modulus_gpa": 109.053, "shear_modulus_gpa": 39.777, "electronic_dielectric_constant": 4.005, "hse06_gap_between_levels_at_gamma_ev": 4.631, "failures": [], "structure_from_the_learned_potential": {"cubic_cell_side_angstrom": 10.953, "positions_angstrom": {"Hf": [[1.866, 1.433, 5.45], [10.276, 8.803, 8.9], [9.719, 2.92, 5.295], [1.458, 2.832, 2.271], [3.669, 3.714, 7.199], [0.723, 3.943, 7.59], [5.784, 9.255, 9.499], [7.45, 6.601, 0.805], [3.01, 10.482, 2.483], [8.317, 6.598, 4.151], [2.384, 10.883, 8.326], [8.064, 9.215, 6.614], [0.306, 10.649, 0.477], [9.626, 3.723, 0.178], [9.416, 0.068, 3.343], [0.149, 9.521, 5.54], [5.271, 0.851, 7.525]], "La": [[1.113, 5.404, 4.557], [8.977, 5.87, 8.032], [4.77, 5.34, 3.602], [6.771, 3.461, 9.837], [5.978, 0.799, 3.661], [3.612, 5.143, 0.313]], "N": [[9.944, 9.983, 7.214], [4.939, 9.315, 2.843], [3.379, 1.448, 7.028], [6.803, 8.613, 0.339], [0.963, 0.984, 9.686], [8.857, 7.172, 2.22], [8.469, 4.486, 4.32], [8.549, 5.318, 10.593]], "O": [[10.522, 3.778, 9.189], [1.598, 10.633, 6.51], [6.891, 5.294, 2.326], [6.002, 0.747, 10.293], [2.307, 3.281, 8.801], [2.203, 3.428, 5.82], [9.141, 9.585, 4.784], [6.656, 5.235, 7.919], [8.643, 2.112, 10.152], [6.314, 7.223, 4.163], [8.399, 8.14, 8.508], [4.266, 8.516, 5.385], [3.475, 1.255, 10.022], [2.11, 9.304, 3.938], [0.199, 0.326, 4.53], [2.162, 3.16, 0.331], [8.153, 3.123, 1.642], [6.084, 1.388, 5.852], [0.011, 3.952, 1.592], [8.57, 1.625, 4.338], [2.06, 5.373, 7.12], [0.17, 2.132, 6.782], [10.492, 7.351, 4.202], [1.967, 9.328, 1.055], [0.03, 6.95, 8.399], [0.492, 2.905, 4.087], [4.986, 3.022, 0.285], [4.822, 4.542, 5.798], [1.622, 0.842, 1.648], [5.857, 5.719, 10.356], [8.337, 7.27, 6.05], [7.628, 10.813, 2.428], [5.496, 2.808, 7.998], [4.948, 6.95, 1.522], [9.639, 10.494, 10.024], [4.245, 10.155, 8.412], [1.673, 7.967, 6.055], [2.787, 4.279, 2.689], [3.082, 1.003, 3.899], [1.459, 9.192, 8.782], [6.525, 9.68, 5.149], [8.566, 2.807, 7.03], [0.748, 7.095, 1.901], [6.83, 10.328, 7.986], [4.39, 9.26, 0.08], [4.466, 0.783, 1.579], [5.327, 7.595, 8.497], [2.933, 6.735, 4.106], [2.203, 6.926, 10.594], [9.932, 0.824, 1.446], [4.058, 5.323, 8.67], [10.452, 4.756, 6.217], [6.242, 3.223, 3.647], [10.924, 8.528, 10.872], [10.49, 9.431, 2.371]], "Si": [[2.089, 2.199, 10.01], [1.316, 7.891, 0.583], [2.775, 8.155, 4.862], [7.571, 3.9, 2.931], [4.721, 1.419, 0.137], [5.278, 8.557, 1.273], [5.552, 8.669, 4.347], [5.528, 6.027, 8.773], [10.355, 7.813, 2.591]], "Y": [[8.004, 0.204, 0.364], [6.709, 3.457, 6.023], [9.826, 1.267, 8.439], [2.225, 7.196, 8.234]]}}, "structure_relaxed_by_dft": {"cubic_cell_side_angstrom": 10.925, "positions_angstrom": {"Hf": [[1.836, 1.425, 5.44], [10.238, 8.761, 8.882], [9.696, 2.917, 5.279], [1.514, 2.768, 2.31], [3.666, 3.718, 7.187], [0.738, 3.926, 7.567], [5.774, 9.25, 9.482], [7.472, 6.58, 0.783], [3.001, 10.46, 2.441], [8.294, 6.581, 4.138], [2.37, 10.865, 8.303], [8.034, 9.175, 6.603], [0.302, 10.602, 0.462], [9.657, 3.69, 0.188], [9.384, 0.069, 3.337], [0.152, 9.485, 5.503], [5.254, 0.849, 7.518]], "La": [[1.133, 5.39, 4.549], [8.972, 5.825, 7.998], [4.756, 5.324, 3.585], [6.786, 3.459, 9.787], [5.963, 0.806, 3.64], [3.601, 5.115, 0.292]], "N": [[9.915, 9.949, 7.189], [4.921, 9.295, 2.851], [3.354, 1.453, 7.018], [6.772, 8.573, 0.343], [0.926, 1.004, 9.645], [8.851, 7.16, 2.219], [8.452, 4.465, 4.297], [8.566, 5.284, 10.545]], "O": [[10.517, 3.77, 9.183], [1.594, 10.583, 6.483], [6.899, 5.301, 2.31], [5.978, 0.753, 10.231], [2.317, 3.3, 8.809], [2.161, 3.417, 5.852], [9.101, 9.557, 4.77], [6.641, 5.233, 7.888], [8.631, 2.103, 10.122], [6.298, 7.209, 4.151], [8.354, 8.108, 8.499], [4.261, 8.502, 5.403], [3.44, 1.234, 10.006], [2.127, 9.322, 3.939], [0.186, 0.329, 4.505], [2.15, 3.141, 0.361], [8.127, 3.097, 1.619], [6.06, 1.379, 5.834], [0.031, 3.888, 1.644], [8.521, 1.627, 4.334], [2.074, 5.365, 7.108], [0.156, 2.114, 6.752], [10.474, 7.35, 4.211], [1.962, 9.283, 1.055], [0.037, 6.924, 8.364], [0.492, 2.89, 4.095], [4.969, 3.032, 0.243], [4.808, 4.52, 5.769], [1.623, 0.817, 1.581], [5.876, 5.721, 10.332], [8.328, 7.235, 6.037], [7.599, 10.782, 2.415], [5.48, 2.808, 7.967], [4.86, 6.927, 1.519], [9.608, 10.448, 9.998], [4.225, 10.127, 8.399], [1.665, 7.945, 6.041], [2.798, 4.267, 2.702], [2.984, 1.098, 3.803], [1.432, 9.18, 8.783], [6.506, 9.667, 5.15], [8.538, 2.82, 7.037], [0.762, 7.062, 1.921], [6.833, 10.317, 7.979], [4.375, 9.288, 0.109], [4.473, 0.804, 1.575], [5.29, 7.595, 8.474], [2.934, 6.737, 4.09], [2.193, 6.893, 10.554], [9.909, 0.813, 1.44], [4.054, 5.315, 8.665], [10.422, 4.743, 6.201], [6.215, 3.221, 3.612], [10.88, 8.469, 10.855], [10.488, 9.417, 2.38]], "Si": [[2.065, 2.199, 9.996], [1.313, 7.847, 0.588], [2.775, 8.152, 4.857], [7.557, 3.888, 2.907], [4.706, 1.424, 0.121], [5.253, 8.528, 1.28], [5.534, 8.652, 4.346], [5.52, 6.03, 8.752], [10.346, 7.8, 2.599]], "Y": [[7.983, 0.218, 0.36], [6.692, 3.438, 5.992], [9.774, 1.241, 8.392], [2.238, 7.199, 8.219]]}}, "run_times": ["melt and quench on the learned potential PET-MAD-S 1.6 (with VASP's single points, to correct its pressure), 6 runs (99 atoms): 7,010 to 11,855 s each on 4 vCPUs (AMD EPYC).", "r²SCAN+rVV10 relaxation in VASP, 6 runs (99 atoms): 766 to 2,687 s each on 16 vCPUs (AMD EPYC).", "r²SCAN response to a field in VASP, 4 runs (99 atoms): 1,599 to 3,975 s each on 16 vCPUs (AMD EPYC, Intel Xeon).", "r²SCAN response to a field in VASP (again, by damped steps, as the Born charges had missed their sum rule) (99 atoms): 2,317 s on 16 vCPUs (Intel Xeon).", "r²SCAN+rVV10 force constants in VASP, 4 runs (99 atoms): 771 to 2,150 s each on 16 vCPUs (AMD EPYC, Intel Xeon).", "r²SCAN+rVV10 elastic constants in VASP, 6 runs (99 atoms): 1,446 to 3,716 s each on 16 vCPUs (AMD EPYC, Intel Xeon).", "HSE06 levels in VASP, 4 runs (99 atoms): 295 to 410 s each on 16 vCPUs (AMD EPYC, Intel Xeon).", "r²SCAN optical spectrum in VASP, 4 runs (99 atoms): 1,001 to 2,058 s each on 16 vCPUs (AMD EPYC, Intel Xeon)."]}